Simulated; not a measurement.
{"formula": "BaYbSi4N7", "space_group": "P6_3mc", "property": "dielectric response", "method": {"name": "r²SCAN finite displacements for the vibrations and the Born charges, by forces and Berry phases, and HSE06 perturbation theory for the electronic permittivity, at 0 K, in its magnetic order and averaged over that order's domains", "program": "dft", "known_error": "In our tests of this method on magnetic insulators in which HSE06 gave a value, most of them with a U, the electronic permittivity was typically 5% from the measured one (12 crystals, whose mean errors reached 10%), and the static one typically 7% (15, many measured at room temperature, whose mean errors reached 21%)."}, "notes": ["Perturbation theory here doesn't take r²SCAN with spin, so the electronic permittivity is HSE06's, on the same structure.", "The indices and the reflectance, at normal incidence, hold well below the gap and above the vibrations, and the polarisability is by Clausius and Mossotti's relation. A single permittivity is a mean over directions, and the single index and the reflectance follow from the mean electronic permittivity. The principal indices are listed lowest first, and the birefringence is their spread.", "Tensors have x along a and y in the plane of a and b, and a Born tensor is that of the atom at its site's listed position, with a row for each direction of the field. An element's sites are numbered in the structure's order.", "The listed frequencies are harmonic, at Γ and transverse, with each degenerate set given once. Stability away from Γ wasn't calculated.", "The static permittivity is for a cell that keeps its shape, so it leaves out any part from a piezoelectric strain.", "The values leave out spin–orbit coupling.", "The remaining notes are on the crystal's structure and ground state.", "r²SCAN binds trivalent Yb too weakly, by about 0.6 eV for each Yb atom beyond its usual error, and divalent YbCl₂ by 0.4, in our tests against measurement. It also puts Yb's filled 4f levels too high, which narrows the gap of a compound of divalent Yb or closes it.", "Beside the open 4f shell of trivalent Ce, Eu or Yb, the gap in r²SCAN usually opens at the 4f levels, and was 4 to 8 times too narrow in our tests on five oxides.", "r²SCAN can choose the wrong magnetic order, or give one to a crystal that really has none."], "caution": "Some of these results are doubtful; see the notes after them.", "values": {"static_permittivity": 12.0, "electronic_permittivity": 4.73, "ionic_permittivity": 7.23, "refractive_index": 2.18, "principal_refractive_indices": [2.175, 2.175, 2.176], "birefringence": 0.001, "reflectance_below_the_gap": 0.137, "electronic_polarisability_Å3_per_formula_unit": 20.4, "static_permittivity_tensor": [[12.2, 0, 0], [0, 12.2, 0], [0, 0, 11.6]], "electronic_permittivity_tensor": [[4.73, 0, 0], [0, 4.73, 0], [0, 0, 4.74]], "born_charges_e": [{"site": "Ba", "mean": 2.69, "tensor": [[2.68, 0, 0], [0, 2.68, 0], [0, 0, 2.7]]}, {"site": "Yb", "mean": 3.84, "tensor": [[3.81, 0, 0], [0, 3.81, 0], [0, 0, 3.91]]}, {"site": "Si1", "mean": 3.31, "tensor": [[3.29, 0, 0], [0, 3.29, 0], [0, 0, 3.35]]}, {"site": "Si2", "mean": 3.23, "tensor": [[3.27, -0.02, 0.17], [-0.02, 3.24, -0.1], [0.39, -0.22, 3.19]]}, {"site": "N1", "mean": -2.62, "tensor": [[-2.49, 0, 0], [0, -2.49, 0], [0, 0, -2.88]]}, {"site": "N2", "mean": -2.81, "tensor": [[-2.91, 0.39, -0.14], [0.39, -2.46, 0.08], [-0.09, 0.05, -3.05]]}, {"site": "N3", "mean": -2.83, "tensor": [[-2.96, -0.06, -0.43], [-0.06, -3.04, 0.25], [-0.33, 0.19, -2.49]]}], "infrared_active_frequencies_cm-1": [130, 137, 176, 194, 262, 334, 404, 440, 445, 499, 561, 571, 592, 669, 724, 780, 787, 791, 896, 942, 976], "permittivity_that_each_adds": [0.23, 0.18, 1.6, 0.81, 0.05, 0.53, 0.97, 0.01, 0.52, 0.06, 0.04, 0.35, 0.04, 0.25, 0.01, 0.28, 0.7, 0.0, 0.35, 0.08, 0.16], "other_optical_frequencies_cm-1": [99, 116, 124, 158, 162, 187, 189, 281, 290, 300, 355, 357, 399, 417, 443, 521, 525, 535, 626, 696, 746, 787, 788, 847, 848, 869, 883, 942, 1037], "highest_polar_longitudinal_frequency_cm-1": 1057}, "structure": {"cell": {"a": 6.024, "c": 9.819}, "sites": [["Ba", "2b", "1/3", "2/3", 0], ["Yb", "2b", "1/3", "2/3", 0.3736], ["Si", "2a", 0, 0, 0.4508], ["Si", "6c", 0.1741, 0.8259, 0.6837], ["N", "2a", 0, 0, 0.2596], ["N", "6c", 0.1536, 0.8464, 0.5104], ["N", "6c", 0.4885, 0.5115, 0.7372]], "relaxed_in": "r²SCAN", "starting_structure": "a calculated one from the Materials Project"}, "ground_state": {"method": "r²SCAN", "program": "dft", "energy_above_hull_meV_per_atom": 0, "magnetic_order": "ferromagnetic", "kind_of_order_is_decided_in_this_method": false}, "notes_on_the_results": {"notes": ["Of the 7.23 that the ions add to the mean permittivity, 1.60 comes from the vibration at 176 cm⁻¹ (kinetic energy 36% Yb, 33% Si and 26% N), 0.97 from that at 404 cm⁻¹ (63% N and 36% Si) and 0.81 from that at 194 cm⁻¹ (43% Yb, 30% Si and 25% N). The lowest vibration that adds 0.1 or more is at 130 cm⁻¹ (68% Ba and 28% Yb), and adds 0.23. The polar vibrations' mean frequency, weighted by what each adds and taken over inverse squares, is 251 cm⁻¹.", "The lowest optical vibration's kinetic energy is 58% Ba and 39% Yb, and the highest one's 76% N and 24% Si.", "Where the gap without exact exchange is narrow or closed, as it is here, HSE06's electronic permittivity can be far off.", "For comparison, the crystal was relaxed again and calculated wholly in PBEsol, with a U of 5.4 eV on Yb. Its volume there is 0.7% smaller. Its gap on the k-mesh is then 0.95 eV. That gives a mean electronic permittivity of 5.48 and a static one of 13.3, with the lowest vibration at 96 cm⁻¹. That relaxation, and any run in PBEsol with phonons or Berry phases, count in this record's times, but not in its values.", "The open shell's electrons have several states, with different dipoles. 14 of the 46 moved cells for the Born charges took their starting electrons from the resting crystal, and each one's energy shows that it kept that state."]}, "run_times": {"this_property": ["r²SCAN finite-difference Γ-point phonons with their ground state (26 atoms, 120 k-points, spin-polarised): 78 min on 16 vCPUs (Intel Xeon).", "r²SCAN single point with Berry-phase polarisation, 47 runs (26 atoms, 144 k-points, spin-polarised): 2.5 to 29 min each on 16 vCPUs, summing to 11 h.", "r²SCAN series of single points with Berry-phase polarisation, all started from the first one's electrons, 3 runs (26 atoms, 144 k-points, spin-polarised): from 13 min (3 cells) to 38 min (7 cells) on 16 vCPUs (Intel Xeon), summing to 89 min.", "HSE06 single point (26 atoms, 32 k-points, spin-polarised): 22 min on 16 vCPUs (Intel Xeon).", "HSE06 DFPT permittivity and Born charges with their ground state (26 atoms, 32 k-points, spin-polarised): 46 min on 32 vCPUs (Intel Xeon).", "PBEsol+U single point, 2 runs (26 atoms, 32 k-points, spin-polarised): 44 s to 1.8 min each on 4 vCPUs (AMD EPYC).", "PBEsol+U single point (26 atoms, 128 k-points, spin-polarised): 42 s on 16 vCPUs (AMD EPYC).", "PBEsol+U search for the lowest filling of the orbitals (26 atoms, 12 k-points, spin-polarised, light settings): 4.0 min on 4 vCPUs (AMD EPYC).", "PBEsol+U relaxation, 2 runs (26 atoms, spin-polarised): 88 s (144 k-points, 2 steps) and 3.2 min (75 k-points, 10 steps) on 16 vCPUs (AMD EPYC).", "PBEsol+U single point with band energies, 2 runs (26 atoms, 144 k-points, spin-polarised): 44 s (bands at 9 k-points) and 59 s (bands at 94 k-points) on 16 vCPUs (AMD EPYC).", "PBEsol+U DFPT Γ-point phonons, permittivity and Born charges with their ground state (26 atoms, 96 k-points, 384-point k-mesh for the field's response in a reduced basis, spin-polarised): 2.4 h on 16 vCPUs (Intel Xeon).", "Together these used 286 vCPU-hours."]}}